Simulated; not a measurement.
{"formula": "Ag2ScAsSe4", "space_group": "Imma", "property": "Bader charges", "method": {"name": "r²SCAN, with Bader's analysis of the density", "program": "our DFT code", "known_error": "In our tests on over 100 crystals, our DFT code's and VASP's mean charges of an element differed by 0.01 e in the median, and by about 0.3 e at most, in perchlorates, where our DFT code's match a calculation with all the electrons."}, "notes": ["Sites are numbered by element in the order of the structure's list, and are given only where an element's atoms differ by 0.05 e or more.", "A Bader charge is not an oxidation state: in a salt it's usually smaller, and in an alloy it also counts how the atoms share the space.", "Our own script averages the atoms' charges, and gives any maximum of the density on a bond between two like atoms of a non-metal or metalloid to those atoms.", "The remaining notes are on the crystal's structure and ground state.", "r²SCAN puts Cu's and Ag's filled d levels too high, so such a compound's gap is typically 0.6 to 1.1 eV too narrow, and can close."], "structure": {"cell": {"a": 7.867, "b": 7.882, "c": 11.195}, "sites": [["Ag", "4a", 0, 0, 0], ["Ag", "4c", 0.25, 0.25, 0.25], ["Sc", "4b", 0, 0, 0.5], ["As", "4d", 0.25, 0.25, 0.75], ["Se", "8h", 0, 0.0091, 0.7443], ["Se", "8i", 0.2388, 0.25, 0.5076]], "relaxed_in": "r²SCAN", "starting_structure": "a calculated one from the Alexandria database"}, "values": {"mean_charges_e": {"Ag": 0.43, "Sc": 1.79, "As": 0.64, "Se": -0.82}, "charges_of_unlike_sites_e": {"Se1": -0.72, "Se2": -0.93}, "mean_basin_volumes_Å3": {"Ag": 19.2, "Sc": 10.9, "As": 17.7, "Se": 26.6}}, "ground_state": {"method": "r²SCAN", "program": "our DFT code", "energy_above_hull_meV_per_atom": 62, "magnetic_order": "none"}, "run_times": {"this_property": ["Our DFT code, r²SCAN single point with Bader charges (16 atoms, 300 k-points): 24 s on 16 vCPUs (AMD EPYC)."]}}